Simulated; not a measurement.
{"formula": "Zr2CrZn", "space_group": "P4/mmm", "property": "magnetic ordering temperature, exchange couplings and magnons", "method": {"name": "r²SCAN linear response, with a classical Monte Carlo", "program": "The DFT code and UppASD 6.0.2"}, "notes": ["The spins are turned slightly, with all the electrons free to relax, and the energy is mapped on E = −Σ J e·e over pairs of unit vectors, so a positive J favours parallel spins.", "The Curie–Weiss temperature is much rougher than an ordering temperature, and can have the wrong sign where couplings compete.", "A coupling's neighbours are the number of such pairs that an atom of its first site has, on average.", "The remaining notes are on the crystal's structure and ground state.", "r²SCAN puts the magnetic metals Cr, Fe and Co too low in energy beside many of their compounds, so one that has been made can seem unstable, most of all where that element is among its competing phases.", "r²SCAN can give a metal moments that are too large, or that the real one lacks, and can choose the wrong order."], "caution": "Some of these results are doubtful; see the notes after them.", "values": {"curie_temperature_K": 407, "mean_field_temperature_K": 652, "curie_weiss_temperature_K": 652, "model_keeps_the_order": true, "magnon_bandwidth_meV": 365, "mean_spins_with_what_they_induce_μB": {"Cr": 1.73}, "chief_couplings": [{"pair": "Cr–Cr", "distance_Å": 3.26, "neighbours": 4, "J_meV": 34.7}, {"pair": "Cr–Cr", "distance_Å": 4.62, "neighbours": 4, "J_meV": 6.0}, {"pair": "Cr–Cr", "distance_Å": 6.53, "neighbours": 4, "J_meV": -5.5}, {"pair": "Cr–Cr", "distance_Å": 6.91, "neighbours": 2, "J_meV": 12.1}, {"pair": "Cr–Cr", "distance_Å": 7.64, "neighbours": 8, "J_meV": 0.8}]}, "structure": {"cell": {"a": 3.265, "c": 6.906}, "sites": [["Zr", "2g", 0, 0, 0.2474], ["Cr", "1c", 0.5, 0.5, 0], ["Zn", "1d", 0.5, 0.5, 0.5]], "relaxed_in": "r²SCAN", "starting_structure": "a calculated one from the Alexandria database"}, "ground_state": {"method": "r²SCAN", "program": "dft", "energy_above_hull_meV_per_atom": 106, "magnetic_order": "ferromagnetic"}, "notes_on_the_results": {"notes": ["In this calculation it is a metal. The moment on Zr (0.36 μB) counts as induced, and not as a spin. Induced moments are by Hirshfeld's partitioning.", "All of one atom's couplings add up to: Cr +169 meV. The model fades them out between 12 and 24 Å, and each sum is of the faded ones, though the chief couplings are given whole.", "In the model this order is stable against every small turn, so no spiral, canting or other order lies lower.", "The magnons are from linear spin-wave theory without anisotropy, and the stiffness D of ħω = Dq² is 169 meV Å², the geometric mean of three principal values that run from 65 to 1100. That is an exchange stiffness A of 1.6 pJ/m. But the long waves depend too much on distant couplings for that to be given as a value. The higher magnons would be broadened by the electrons' spin flips.", "The response is on a k-mesh of 1,575 points, with a smearing of 0.1 eV.", "A metal's distant couplings converge slowly. In our test on 142 metals of up to 16 atoms, by the force theorem, a k-mesh 1.5 times as fine, with the couplings faded out by 36 Å, changed the mean-field temperature by a median 1%. It changed those stiffnesses and magnon speeds that we would give as values by a median 3%, and one in ten by over 14%, and it reversed the order's stability against small turns in 9 of the metals."]}, "run_times": {"this_property": ["r²SCAN single point (4 atoms, 192 k-points, spin-polarised, light settings): 5 s on 4 vCPUs (Intel Xeon).", "r²SCAN single point with exchange couplings (4 atoms, 1,575 k-points, spin-polarised): 4.3 min on 4 vCPUs (Intel Xeon).", "UppASD, classical Heisenberg Monte Carlo temperature scan with the model's ground state and spin waves (1 spin and 395 couplings per cell, supercells of some thousands of spins): 5.8 min on 2 vCPUs (AMD EPYC).", "Together these used 29 vCPU-minutes."]}}